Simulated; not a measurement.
{"formula": "FrAm(SO4)2", "space_group": "P-1", "property": "electric field gradients and quadrupole couplings", "method": {"name": "r²SCAN", "program": "dft", "known_error": "In our tests on 74 crystals, none a known magnet or with a U, 83 quadrupole couplings lay typically 10% from the measured ones, but small ones can be far off, and in four salts with nearly degenerate d orbitals Fe's Mössbauer splittings were mostly 1.6 to 3 times too large."}, "notes": ["The gradients are for atoms at rest. Vzz is the tensor's principal value of largest size. A coupling is the size of eQVzz/h, for the isotope's tabulated quadrupole moment Q (Stone, IAEA, INDC(NDS)-0833, 2021). A site's number counts its element's sites in the structure's order.", "Spin–orbit coupling is left out, which can move the gradients at and beside Am. In our tests it moved some heavy elements' by next to nothing, and Bi's in Bi₂Se₃ by over half.", "We haven't compared a gradient at Fr with measurement, so the known error doesn't cover it.", "The gradients are those of the magnetic state, whose order, uneven filling of the orbitals or slight distortion can give a site a gradient or an asymmetry that the structure's symmetry forbids. Where it makes a site's atoms differ, the largest is given. An NQR line leaves out the hyperfine field of that order, which would split it.", "The remaining notes are on the crystal's structure and ground state.", "Nearly all the compounds of Am and Fr from which the hull is built are copies of like elements' compounds, so a missing competing phase is likelier than usual.", "A partly filled 5f shell has several states in r²SCAN, and a calculation can end in one that is up to 0.1 eV per atom above the lowest, with another gap and another ranking of the magnetic orders. An order of the 5f electrons can distort a crystal far more here than it really does: in our tests it strained a cubic one by 3.5%. In our tests against measurement, r²SCAN bound trivalent americium too weakly, by about 0.8 eV for each Am atom, and tetravalent by 0.4. So it can make americium divalent where it really isn't.", "The ground state's moments on americium are the spins alone, without the orbital moments that spin–orbit coupling brings. In trivalent americium, the usual kind, the orbital moment cancels the spin, so americium may really have no moment.", "r²SCAN puts the filled 5f levels of americium too high and the empty ones too low, so the real gap may be much wider than r²SCAN's, as it was by 1.5 to 2 eV in our tests of three dioxides.", "The ground state's two gaps alone don't show whether spin–orbit coupling has inverted the bands.", "With spin–orbit coupling a gap in r²SCAN is usually too narrow, unless the bands are inverted, so it needn't be nearer the real one than the gap without.", "r²SCAN can choose the wrong magnetic order, or give one to a crystal that really has none."], "caution": "The crystal's structure or ground state is in some doubt; see the notes after the results.", "structure": {"cell": {"a": 5.227, "b": 5.317, "c": 9.126, "alpha": 90.33, "beta": 90.28, "gamma": 117.83}, "sites": [["Fr", "1a", 0, 0, 0], ["Am", "1b", 0, 0, 0.5], ["S", "2i", 0.3483, 0.6601, 0.2847], ["O", "2i", 0.123, 0.3847, 0.3432], ["O", "2i", 0.3029, 0.8943, 0.349], ["O", "2i", 0.3337, 0.6606, 0.1259], ["O", "2i", 0.3626, 0.299, 0.6652]], "relaxed_in": "r²SCAN", "starting_structure": "a guess, made by putting other elements into another crystal's structure, with its cell estimated from like compounds, by learned potentials and a fit to DFT's volumes"}, "values": {"sites": {"Fr": {"Vzz_1e21_V_per_m2": 13.4, "asymmetry": 0.29}, "Am": {"Vzz_1e21_V_per_m2": null}, "S": {"Vzz_1e21_V_per_m2": -2.79, "asymmetry": 0.04, "isotope": "33S", "quadrupole_coupling_size_MHz": 4.68, "highest_NQR_line_MHz": 2.34}, "O1": {"Vzz_1e21_V_per_m2": 13.8, "asymmetry": 0.05, "Vzz_axis": "towards a neighbouring S", "isotope": "17O", "quadrupole_coupling_size_MHz": 8.53, "highest_NQR_line_MHz": 2.56}, "O2": {"Vzz_1e21_V_per_m2": 13.7, "asymmetry": 0.05, "Vzz_axis": "towards a neighbouring S", "isotope": "17O", "quadrupole_coupling_size_MHz": 8.5, "highest_NQR_line_MHz": 2.55}, "O3": {"Vzz_1e21_V_per_m2": 12.8, "asymmetry": 0.01, "Vzz_axis": "along c (towards a neighbouring S)", "isotope": "17O", "quadrupole_coupling_size_MHz": 7.91, "highest_NQR_line_MHz": 2.37}, "O4": {"Vzz_1e21_V_per_m2": 13.7, "asymmetry": 0.02, "Vzz_axis": "towards a neighbouring S", "isotope": "17O", "quadrupole_coupling_size_MHz": 8.48, "highest_NQR_line_MHz": 2.54}}}, "ground_state": {"method": "r²SCAN", "program": "dft", "energy_above_hull_meV_per_atom": 0, "magnetic_order": "ferromagnetic", "kind_of_order_is_decided_in_this_method": false}, "notes_on_the_results": {"notes": ["In 10²¹ V/m², Vzz comes out as +19.6 (asymmetry 0.65) at Am. That isn't given as a value, since the f shell may be partly filled, and this calculation can't be relied on for which of its orbitals are filled.", "By Löwdin's projections, O1's p orbital along the axis of Vzz holds 1.44 electrons, and the two across it 1.78 each on average; O2's p orbital along the axis of Vzz holds 1.44 electrons, and the two across it 1.78 each on average; O4's p orbital along the axis of Vzz holds 1.44 electrons, and the two across it 1.78 each on average. These counts move charge from anions to cations, so they compare only between sites with like neighbours, and to about 0.03 electron. In our tests such counts followed large changes of a gradient, but not always those of about 10%.", "The remaining notes are on the crystal's structure and ground state.", "The crystal's relaxation began in space group P-3 with 12 atoms in the primitive cell, and didn't keep that symmetry.", "The magnetic order is undecided, since the lowest states are too close to rank with confidence."]}, "run_times": {"this_property": ["r²SCAN single point with electric field gradients (12 atoms, 168 k-points, spin-polarised): 67 s on 16 vCPUs (Intel Xeon).", "r²SCAN single point (12 atoms, 168 k-points, spin-polarised): 42 s on 16 vCPUs (Intel Xeon).", "Together these used 29 vCPU-minutes."]}}